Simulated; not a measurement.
{"formula": "AcOF", "space_group": "R-3m", "property": "electric field gradients and quadrupole couplings", "method": {"name": "r²SCAN", "program": "dft", "known_error": "In our tests on 74 crystals, 83 quadrupole couplings of various elements lay typically 10% from the measured ones, and within 25% four times in five, though small ones can be far off."}, "notes": ["The gradients are for atoms at rest. Vzz is the tensor's principal value of largest size. A coupling is the size of eQVzz/h, for the isotope's tabulated quadrupole moment Q (Stone, IAEA, INDC(NDS)-0833, 2021).", "We haven't compared a gradient at Ac with measurement, so the known error doesn't cover it.", "The values leave out spin–orbit coupling.", "The remaining notes are on the crystal's structure and ground state.", "The gap in r²SCAN is typically 20 to 30% too narrow, by our tests."], "structure": {"cell": {"a": 4.198, "c": 20.951}, "sites": [["Ac", "6c", 0, 0, 0.2423], ["O", "6c", 0, 0, 0.1229], ["F", "6c", 0, 0, 0.3707]], "relaxed_in": "r²SCAN", "starting_structure": "a calculated one from the Open Quantum Materials Database"}, "values": {"sites": {"Ac": {"Vzz_1e21_V_per_m2": 3.19, "asymmetry": 0.0}, "O": {"Vzz_1e21_V_per_m2": -0.24, "asymmetry": 0.0, "Vzz_axis": "along c (towards a neighbouring Ac)", "isotope": "17O", "quadrupole_coupling_size_MHz": 0.151, "highest_NQR_line_MHz": 0.045}, "F": {"Vzz_1e21_V_per_m2": 0.49, "asymmetry": 0.0}}}, "ground_state": {"method": "r²SCAN", "program": "dft", "energy_above_hull_meV_per_atom": 0, "magnetic_order": "none"}, "notes_on_the_results": {"notes": ["By Löwdin's projections, O's p orbital along the axis of Vzz holds 1.63 electrons, and the two across it 1.62 each on average. These counts move charge from anions to cations, so they compare only between sites with like neighbours, and to about 0.03 electron. In our tests an imbalance of under 0.2 electron followed the gradient poorly."]}, "run_times": {"this_property": ["r²SCAN single point with electric field gradients (6 atoms, 392 k-points): 7 s on 4 vCPUs (Intel Xeon).", "r²SCAN single point (6 atoms, 392 k-points): 12 s on 4 vCPUs (Intel Xeon).", "Together these used 76 vCPU-seconds."]}}